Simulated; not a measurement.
{"formula": "Tl4La3YS8", "space_group": "R-3m", "property": "spin–orbit splittings at the band edges", "method": {"name": "r²SCAN with spin–orbit coupling", "program": "dft", "known_error": "In our tests on 11 semiconductors with no atom heavier than tellurium, r²SCAN's split-off energies were typically 5% under the measured ones (in Carrier and Wei, arXiv:cond-mat/0403409), while its gaps are usually too narrow, and its spin splittings have had only one test against measurement (Sakano et al., arXiv:1205.3005)."}, "notes": ["The bands, and so the gap, were made self-consistent with spin–orbit coupling, with no atom moved.", "The crystal has an inversion, which with time reversal keeps every level twofold, so no band's spins are split.", "Coordinates of k are in the reciprocal axes of the conventional cell.", "The remaining notes are on the crystal's structure and ground state.", "The gap in r²SCAN+rVV10 is typically 20 to 30% too narrow, by our tests."], "values": {"r²SCAN_gap_without_the_coupling_eV": 2.04, "r²SCAN_gap_with_the_coupling_eV": 2.0, "valence_top_at": "zone-boundary point k = (0, 0, 1.5)", "conduction_bottom_at": "near k = (0.17, 0, 0.04)", "valence_spin_splitting_meV": 0, "valence_spin_splitting_coefficient_α_eV_Å": 0, "conduction_spin_splitting_meV": 0, "conduction_spin_splitting_coefficient_α_eV_Å": 0}, "structure": {"cell": {"a": 8.378, "c": 22.166}, "sites": [["Tl", "3a", 0, 0, 0], ["Tl", "9e", 0.5, 0, 0], ["La", "9d", 0.5, 0, 0.5], ["Y", "3b", 0, 0, 0.5], ["S", "6c", 0, 0, 0.2366], ["S", "18h", 0.1608, 0.8392, 0.5683]], "relaxed_in": "r²SCAN+rVV10", "starting_structure": "a calculated one from the Alexandria database"}, "ground_state": {"method": "r²SCAN+rVV10", "program": "dft", "energy_above_hull_meV_per_atom": 17, "magnetic_order": "none"}, "notes_on_the_results": {"notes": ["Without the coupling, neither edge is a threefold level that lies clear of the other bands, so no split-off energy is given."]}, "run_times": {"this_property": ["r²SCAN single point, 2 runs (16 atoms): 11 s (25 k-points) and 21 s (108 k-points) on 4 vCPUs (Intel Xeon).", "r²SCAN single point with band energies (16 atoms, 25 k-points, bands at 36 k-points): 14 s on 16 vCPUs (Intel Xeon).", "r²SCAN single point with band energies (16 atoms, 25 k-points, bands at 14 k-points): 16 s on 4 vCPUs (Intel Xeon).", "r²SCAN+SOC single point with band energies (16 atoms, 25 k-points, with a search for the band edges over many further k-points): 11 s on 16 vCPUs (AMD EPYC).", "Together these used 9.9 vCPU-minutes."]}}